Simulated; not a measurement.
{"title": "H₂O breaking the Si–Si back bond of (*Si)(*SiH)₂Si(OH), on Si(110), with one H on each top Si atom", "sort": "cleavage of a back bond", "process": "chemical etching, by neutral molecules or atoms in a vacuum, with no ions, light or solvent", "equation": "(*Si)(*SiH)₂Si(OH) + H₂O(g) → (*SiH)₂Si(OH)₂ + *SiH", "notation": "A star marks an atom that is bound to the rest of the solid, a dot a dangling bond, and (g) one molecule or atom in the gas.", "surface": "Si(110), with one H on each top Si atom. On the reacting Si atom, OH took the place of H.", "molecules": ["H₂O, water"], "series": [{"series": "A molecule breaks one of a surface atom's bonds (the proton's relay: none; the surface: Si(110), with one H on each top Si atom; the site: 1; the bond: to *Si (a back bond); the atom's end groups: (OH); the atom's bonds to the solid: 3)", "what_changes": "the etchant", "here": "H₂O"}, {"series": "A molecule breaks one of a surface atom's bonds (the etchant: H₂O; the surface: Si(110), with one H on each top Si atom; the site: 1; the bond: to *Si (a back bond); the atom's end groups: (OH); the atom's bonds to the solid: 3)", "what_changes": "the proton's relay", "here": "none"}, {"series": "A molecule breaks one of a surface atom's bonds (the etchant: H₂O; the proton's relay: none; the surface: Si(110), with one H on each top Si atom; the site: 1; the atom's end groups: (OH); the atom's bonds to the solid: 3; the kind of bond: one to the solid)", "what_changes": "the bond", "here": "to *Si (a back bond)"}, {"series": "A molecule breaks one of a surface atom's bonds (the etchant: H₂O; the proton's relay: none; the surface: Si(110), with one H on each top Si atom; the site: 1; the bond: to *Si (a back bond); the atom's bonds to the solid: 3)", "what_changes": "the atom's end groups", "here": "(OH)"}, {"series": "A molecule breaks one of a surface atom's bonds (the etchant: H₂O; the proton's relay: none; the atom's end groups: (OH); the atom's bonds to the solid: 3; the kind of bond: one to the solid)", "what_changes": "the surface and its site, and where an atom has unlike bonds the one that breaks", "here": "Si(110), with one H on each top Si atom; site 1; (*Si)(*SiH)₂Si(OH); bond to *Si (a back bond)"}, {"series": "A molecule breaks one of a surface atom's bonds (the etchant: H₂O; the proton's relay: none; the surface: Si(110), with one H on each top Si atom; the site: 1; the atom's end groups at first: (OH); the kind of bond: one to the solid; the earlier steps' gas: H₂O)", "what_changes": "the number of earlier steps on that atom, and where an atom has unlike bonds the one that breaks", "here": "0, (*Si)(*SiH)₂Si(OH), bond to *Si (a back bond)"}], "method": {"slab": "The slab was cut from the bulk crystal, with 5 atomic layers and an H-capped back. The lowest layer and its H are held. For this record DFT relaxed all but the 24 held atoms of the slab's 85 (Si₆₀H₂₄O), in a periodic cell of 11.53 by 10.87 Å at 90° (1.25 nm²) that is 27.5 Å high. The cell's sides and the held atoms' places were set beforehand, with our DFT code, another plane-wave PAW code.", "dft": "Plane-wave PAW DFT in VASP 6.6.1, with a cutoff of 500 eV, a 2×2 mesh of k-points shifted from Γ by 0.5 and 0.5 of a step, Gaussian smearing of 0.01 eV and a dipole correction. Each gas is one molecule in a box, at the same cutoff. The PAW datasets are VASP's H_GW, O_GW_new and Si, whose projectors are applied in real space on slabs. Structures were converged on r²SCAN+rVV10's own forces, to 0.03 eV/Å unless a doubt says otherwise, by our optimiser, in which a learned potential only chooses the next point. Each energy is then a single point from a fresh start, with its total moment held at a whole number. Where a closed shell on a slab had orbitals that polarise easily, or a narrow gap, a start with opposed moments was tried too, and a triplet if that won, if the gap was narrow or, in r²SCAN+rVV10, if one atom had filled and empty levels close together. A molecule with a small gap was tried at other total moments. Other methods began from r²SCAN+rVV10's moments, and on a slab kept an open shell's total. The lowest state is given, and that search can miss a lower one. The values in HSE06-D3(BJ), rev-vdW-DF2 and RPBE are such single points on r²SCAN+rVV10's structures, and not those methods' own minima or saddles. RPBE has no dispersion term, so can put a state that dispersion binds, as it does a large adsorbed molecule, far too high. Short launches in RPBE start each run, seed its spins, and print the charges of r²SCAN+rVV10's orbitals, which they then hold still. Their energies and forces, of which VASP can warn, aren't used. HSE06's exact exchange is on VASP's coarser grid (PRECFOCK = Fast), which by an estimate puts about 1% of such cases off by 0.02 to 0.05 eV, or over 10% of a small value.", "search": "Paths were searched with the potential PET-MAD (PET-MAD-S 1.6, learned from r²SCAN without spin), with D3(BJ) added. From 1 choice of reacting atoms it relaxed 112 poses with the bonds half made, tried to climb from 16 of them to saddles, and drove the bonds from 10 other starts, and found 21 paths, repeats included. 2 of the lowest paths were then tried in DFT. The record gives one that runs downhill from the gas if there is one, and otherwise the lowest, preferring those without side reactions. Each saddle has a negative curvature in DFT, and was followed down on both sides. A lower path, or another reaction altogether, may exist. Any barrier between the gas and the path's start wasn't searched for in DFT. Beside those counts, a second search from 40 new starts, with another learned potential, offered DFT no further path. The lowest product was also sought by a second search, from new starts.", "clusters": "A value “on a cluster” is the slab's in HSE06-D3(BJ), plus the named method's less HSE06-D3(BJ)'s on H18O2Si7, which is cut from each structure around the reacting atoms, with H on its 13 cut bonds. A gas is its own cluster. Those runs are PySCF's, all-electron and scalar-relativistic (X2C), with density fitting and no counterpoise correction. The functionals are in x2c-TZVPPall with added diffuse functions, and the VV10 and rVV10 terms are evaluated on densities that were converged without them. CCSD(T) is on restricted Hartree–Fock orbitals in x2c-TZVPPall, with a frozen core, and without the empty natural orbitals that MP2 and HSE06 hardly fill. MP2 adds those orbitals and the step to x2c-QZVPPall with diffuse functions, without extrapolating. Whatever the cluster leaves out, such as most of a molecule's binding by dispersion, stays the hybrid's. As a test of the cut, the change from r²SCAN+rVV10 to HSE06-D3(BJ) in the barrier differs by 0.05 eV between cluster and slab, or 4% of that value. In six steps of deposition, ωB97M-V's values on a cluster lay a mean 0.07 eV (6%) from its values on the whole slab in our DFT code, mostly binding more, and 0.19 eV (25%) for one adsorption.", "zero_point_terms": "They are harmonic, from the vibrations of 14 atoms at and around the reacting bonds, with all the others held. DFT's are from central differences of 0.03 Å, which soften the turning of an X–H, so that a free H₂'s or HF's reads up to about 200i cm⁻¹. "}, "known_errors": ["Where 17 saddles from the same search were set against experiments, mostly for small molecules on silicon and metals, r²SCAN+rVV10's energy from the gas was off by 0.38 eV on average (70% of their mean size), and too low in 16. Against seven measured activation energies of eliminations from silanes, halodisilanes and germanes in the gas, r²SCAN+rVV10 with zero-point terms was off by 0.18 eV on average (8%), and missed our mark on the changes between like reactions (0.28 eV off, or about 100% of their mean size). On those molecules ωB97M-V (7%) and CCSD(T) (5%) met our marks. The highest step of one atom's removal didn't predict the measured activation energies of eight whole etches of Si and SiO₂, and missed our mark. Three of those, all by halogens or their atoms, had a stage for which no path to a stable product was found, and the other five were off by 0.8 eV on average (about 80%). These checks, and any counts of repeated searches, are from calculations in our DFT code, another code. The quickest 26 of 28 steps that were searched afresh in both codes had the same sort of outcome, though in one a search found only a part of the path. Their r²SCAN+rVV10 barriers and other energies differed by a mean 0.018 eV (under 2%), and by at most 0.05 eV but for two reaction energies (0.13 and 0.28 eV), whose searches probably found different products. The other 2 weren't compared.", "In a random 44 steps with a whole barrier, a harder search from another seed moved that by a mean 0.04 eV (3%), and lowered no highest saddle by over 0.05 eV, but in two it found only a barrier 0.3 or 0.5 eV (5 or 48%) higher. Of eight with a partial or stray path, it lowered one by 1.05 eV (75% of those barriers' mean). Of 11 with no barrier, it gave a saddle in one. ", "Energies are electronic ones, extrapolated to no smearing, with no zero-point, thermal or entropy terms and no spin–orbit coupling. They hold for this slab and coverage, and the slab's size wasn't varied for this case."], "reacting_bonds": {"mechanism_searched": "The reacting Si atom gains OH, and the Si atom from which it parts gains H.", "site_and_mechanism": "directly", "bonds_to_form": ["Si49–O86", "Si46–H87"], "bonds_to_break": ["O86–H87", "Si49–Si46"]}, "outcome": "One saddle was found on the path.", "values": [{"quantity": "barrier", "definition": "The energy of the saddle less that of the adsorbed complex. The path itself starts 0.11 eV above the latter, and no barrier between those two was calculated.", "eV": {"r²SCAN+rVV10": 1.47, "CCSD(T) on a cluster": 1.59, "HSE06-D3(BJ)": 1.48, "rev-vdW-DF2": 1.44, "RPBE": 1.63, "ωB97M-V on a cluster": 1.47}, "agreement": "The slab's 3 methods with dispersion span 0.04 eV, or 3% of r²SCAN+rVV10's value.", "zero_point_term_to_add_eV": {"r²SCAN+rVV10": -0.02}}, {"quantity": "saddle's energy from the gas", "definition": "The energy of the saddle less that of the reactants apart. It's negative where the saddle lies below the gas's level.", "eV": {"r²SCAN+rVV10": 1.07, "CCSD(T) on a cluster": 1.26, "HSE06-D3(BJ)": 1.11, "rev-vdW-DF2": 1.06, "RPBE": 1.48, "ωB97M-V on a cluster": 1.13}, "agreement": "The slab's 3 methods with dispersion agree on the sign, and span 0.05 eV, or 5% of r²SCAN+rVV10's value. RPBE, without dispersion, has the same sign as r²SCAN+rVV10.", "zero_point_term_to_add_eV": {"r²SCAN+rVV10": 0.05}}, {"quantity": "reverse barrier", "definition": "The energy of the saddle less that of the path's end.", "eV": {"r²SCAN+rVV10": 1.61, "CCSD(T) on a cluster": 1.72, "HSE06-D3(BJ)": 1.44, "rev-vdW-DF2": 1.51, "RPBE": 1.64, "ωB97M-V on a cluster": 1.67}, "agreement": "The slab's 3 methods with dispersion span 0.17 eV, or 11% of r²SCAN+rVV10's value.", "zero_point_term_to_add_eV": {"r²SCAN+rVV10": 0.06}}, {"quantity": "adsorption energy", "definition": "The energy of the adsorbed complex less that of the reactants apart. It's negative where the gas binds, before it reacts. Only places near the reacting sites were searched.", "eV": {"r²SCAN+rVV10": -0.4, "CCSD(T) on a cluster": -0.33, "HSE06-D3(BJ)": -0.37, "rev-vdW-DF2": -0.38, "RPBE": -0.15, "ωB97M-V on a cluster": -0.34}, "agreement": "The slab's 3 methods with dispersion agree on the sign, and span 0.03 eV, or 8% of r²SCAN+rVV10's value. RPBE, without dispersion, has the same sign as r²SCAN+rVV10.", "zero_point_term_to_add_eV": {"r²SCAN+rVV10": 0.08}}, {"quantity": "reaction energy", "definition": "The energy of the path's end less that of the reactants apart. It's negative where the step releases energy. The product is the minimum in which this path ends, and may not be the lowest.", "eV": {"r²SCAN+rVV10": -0.53, "CCSD(T) on a cluster": -0.46, "HSE06-D3(BJ)": -0.33, "rev-vdW-DF2": -0.44, "RPBE": -0.15, "ωB97M-V on a cluster": -0.54}, "agreement": "The slab's 3 methods with dispersion agree on the sign, and span 0.20 eV, or 38% of r²SCAN+rVV10's value. RPBE, without dispersion, has the same sign as r²SCAN+rVV10.", "zero_point_term_to_add_eV": {"r²SCAN+rVV10": -0.01}}], "rate_constants": {"about": "log₁₀ of rates in s⁻¹ over one saddle at one site, by harmonic transition-state theory. Each takes its method's energies, and r²SCAN+rVV10's quantum vibrations of the atoms that the zero-point terms cover, with those under 50 cm⁻¹ raised to that. The spread is that of the methods with dispersion. It isn't the whole error, since tunnelling, other paths, anharmonic motion and the other atoms' entropy are left out. None is given where a barrier is too low for the theory, or from a molecule that the method binds by under 3kT. They haven't been checked against measurements, and aren't rates of growth or etching.", "tables": [{"of": "From the gas over the saddle. It's for a free site and an ideal gas at 1 Torr, and holds while adsorbed molecules mostly desorb again. None is given where they would mostly fill the site.", "rates": [{"celsius": 25, "log10_per_second": {"r²SCAN+rVV10": -16.3, "CCSD(T) on a cluster": -19.4, "HSE06-D3(BJ)": -16.9, "rev-vdW-DF2": -16.1, "RPBE": -23.2, "ωB97M-V on a cluster": -17.2}, "spread_in_decades": 3.3}, {"celsius": 250, "log10_per_second": {"r²SCAN+rVV10": -8.2, "CCSD(T) on a cluster": -10.0, "HSE06-D3(BJ)": -8.5, "rev-vdW-DF2": -8.0, "RPBE": -12.1, "ωB97M-V on a cluster": -8.7}, "spread_in_decades": 2.0}, {"celsius": 600, "log10_per_second": {"r²SCAN+rVV10": -3.7, "CCSD(T) on a cluster": -4.8, "HSE06-D3(BJ)": -4.0, "rev-vdW-DF2": -3.7, "RPBE": -6.1, "ωB97M-V on a cluster": -4.1}, "spread_in_decades": 1.1}]}, {"of": "From the adsorbed complex over the saddle. The molecule can desorb instead, so this doesn't rank gases by how readily they react.", "rates": [{"celsius": 25, "log10_per_second": {"r²SCAN+rVV10": -12.4, "CCSD(T) on a cluster": -14.4, "HSE06-D3(BJ)": -12.5, "rev-vdW-DF2": -11.8, "RPBE": null, "ωB97M-V on a cluster": -12.4}, "spread_in_decades": 2.6}, {"celsius": 250, "log10_per_second": {"r²SCAN+rVV10": -1.9, "CCSD(T) on a cluster": -3.1, "HSE06-D3(BJ)": -2.0, "rev-vdW-DF2": -1.6, "RPBE": null, "ωB97M-V on a cluster": -1.9}, "spread_in_decades": 1.5}, {"celsius": 600, "log10_per_second": {"r²SCAN+rVV10": 3.6, "CCSD(T) on a cluster": 2.9, "HSE06-D3(BJ)": 3.6, "rev-vdW-DF2": 3.8, "RPBE": null, "ωB97M-V on a cluster": 3.6}, "spread_in_decades": 0.9}]}, {"of": "Backwards from the path's end over the saddle.", "rates": [{"celsius": 25, "log10_per_second": {"r²SCAN+rVV10": -16.0, "CCSD(T) on a cluster": -18.0, "HSE06-D3(BJ)": -13.3, "rev-vdW-DF2": -14.3, "RPBE": -16.6, "ωB97M-V on a cluster": -17.1}, "spread_in_decades": 4.7}, {"celsius": 250, "log10_per_second": {"r²SCAN+rVV10": -3.9, "CCSD(T) on a cluster": -5.0, "HSE06-D3(BJ)": -2.3, "rev-vdW-DF2": -2.9, "RPBE": -4.2, "ωB97M-V on a cluster": -4.5}, "spread_in_decades": 2.7}, {"celsius": 600, "log10_per_second": {"r²SCAN+rVV10": 2.5, "CCSD(T) on a cluster": 1.9, "HSE06-D3(BJ)": 3.5, "rev-vdW-DF2": 3.1, "RPBE": 2.3, "ωB97M-V on a cluster": 2.2}, "spread_in_decades": 1.6}]}]}, "notes": ["A separate search over sites and conformers found no product of this equation alone that lies more than 0.05 eV below this path's."], "states": {"about": "All of these are r²SCAN+rVV10's, unless a key names another method. An atom's number is its place in the cell, and a bonded neighbour is any atom within about 1.3 times the sum of the covalent radii, which at a saddle can be a mere contact. Energies count from the surface before the step, with any arriving gas far away. An imaginary wavenumber is from DFT's curvature along a direction that the optimiser's model gave, so its size is roughly a lower limit. Stiff vibrations are the harmonic ones above 1300 cm⁻¹, of the atoms around the reacting bonds alone. A slab's gap and edges are those of the whole thin slab at its k-points, surface states and underside included, so they aren't the material's own. Those points omit Γ, so they can overstate even the slab's gap, and serve only to compare states. Where a molecule has no bound empty level, its LUMO is a state of its box. The dipole is the whole cell's, and is positive where its positive end is on top. Bader's charges are left out where their basins were doubtful, and on a slab with covalent bonds between like atoms, where their signs can mislead. Hirshfeld's are on another scale, and are usually several times smaller. ", "in_order": [{"state": "the surface before the step", "is": "a minimum", "lengths_Å": {"Si49–Si46": 2.35}, "stiff_vibrations_per_cm": [2144, 2148, 3749], "bonded_neighbours_Å": {"Si46": "Si28 2.35, Si37 2.35, Si39 2.35, Si49 2.35", "Si49": "O84 1.66, Si58 2.35, Si56 2.35, Si46 2.35"}, "hirshfeld_charges_e": {"Si46": -0.01, "Si49": 0.16}, "gap_eV": {"r²SCAN+rVV10": 2.07, "HSE06-D3(BJ)": 2.51}, "band_edges_from_the_vacuum_eV": {"r²SCAN+rVV10": {"highest_filled": -5.38, "lowest_empty": -3.31}, "HSE06-D3(BJ)": {"highest_filled": -5.63, "lowest_empty": -3.12}}, "dipole_e_Å": -0.05}, {"state": "the arriving gas", "is": "a molecule of H₂O", "lengths_Å": {"O86–H87": 0.96}, "stiff_vibrations_per_cm": [1629, 3778, 3882], "bonded_neighbours_Å": {"O86": "H87 0.96, H88 0.96", "H87": "O86 0.96"}, "hirshfeld_charges_e": {"O86": -0.31, "H87": 0.15}, "homo_lumo_gap_eV": {"r²SCAN+rVV10": 7.19, "HSE06-D3(BJ)": 7.95}}, {"state": "the adsorbed complex", "is": "a minimum off the path, the lowest that was found with the gas whole, which may lie at another site", "energy_eV": -0.4, "lengths_Å": {"O86–H87": 0.97, "O86–H85": 1.75, "H87–H76": 1.81}, "stiff_vibrations_per_cm": [1623, 2140, 2143, 3389, 3669, 3826], "bonded_neighbours_Å": {"H76": "Si53 1.50", "H85": "O84 0.98", "O86": "H88 0.96, H87 0.97", "H87": "O86 0.97"}, "hirshfeld_charges_e": {"H76": -0.07, "H85": 0.11, "O86": -0.23, "H87": 0.14}, "gap_eV": {"r²SCAN+rVV10": 2.07, "HSE06-D3(BJ)": 2.51}, "dipole_e_Å": 0.17}, {"state": "the path's start", "is": "a minimum", "energy_eV": -0.29, "lengths_Å": {"Si49–O86": 3.7, "Si46–H87": 5.87, "O86–H87": 0.96, "Si49–Si46": 2.35}}, {"state": "the saddle", "is": "a saddle", "energy_eV": 1.07, "lengths_Å": {"Si49–O86": 1.83, "Si46–H87": 2.27, "O86–H87": 1.0, "Si49–Si46": 3.21}, "angles_deg": {"H87–O86–Si49": 105, "Si46–Si49–O86": 69, "O86–H87–Si46": 137, "Si49–Si46–H87": 46}, "stiff_vibrations_per_cm": [1390, 2101, 2103, 3063, 3638, 3846], "bonded_neighbours_Å": {"Si46": "Si28 2.35, Si37 2.37, Si39 2.37", "Si49": "O84 1.68, O86 1.83, Si58 2.34, Si56 2.34", "O86": "H88 0.97, H87 1.00, Si49 1.83", "H87": "O86 1.00"}, "hirshfeld_charges_e": {"Si46": -0.09, "Si49": 0.26, "O86": -0.12, "H87": 0.12}, "gap_eV": {"r²SCAN+rVV10": 1.95, "HSE06-D3(BJ)": 2.37}, "dipole_e_Å": 0.33}, {"state": "the path's end", "is": "a minimum", "energy_eV": -0.53, "lengths_Å": {"Si49–O86": 1.65, "Si46–H87": 1.49, "O86–H87": 2.43, "Si49–Si46": 3.91}, "stiff_vibrations_per_cm": [2111, 2126, 2175, 3810, 3832], "bonded_neighbours_Å": {"Si46": "H87 1.49, Si28 2.33, Si39 2.34, Si37 2.34", "Si49": "O86 1.65, O84 1.66, Si56 2.38, Si58 2.38", "O86": "H88 0.96, Si49 1.65", "H87": "Si46 1.49"}, "hirshfeld_charges_e": {"Si46": 0.06, "Si49": 0.31, "O86": -0.28, "H87": -0.08}, "gap_eV": {"r²SCAN+rVV10": 2.11, "HSE06-D3(BJ)": 2.54}, "dipole_e_Å": 0.06}]}, "structures": {"about": "Positions in Å of the reacting groups and the atoms that hold them, with the vacuum along +z. The minima and saddles are r²SCAN+rVV10's. The slab is periodic in its plane, so two bonded atoms may be printed a cell apart.", "the path's start": "Si28 5.77 4.08 11.03; Si37 3.85 1.37 12.95; Si39 7.69 1.37 12.96; Si46 5.77 2.73 12.95; Si49 5.76 4.08 14.88; Si56 3.84 5.44 14.86; Si58 7.69 5.43 14.92; O84 5.78 3.11 16.24; O86 7.72 4.20 18.01; H87 8.47 3.60 18.09; H88 7.03 3.67 17.59", "the saddle": "Si28 5.77 4.06 11.08; Si37 3.91 1.40 12.95; Si39 7.62 1.40 12.94; Si46 5.76 2.87 13.11; Si49 5.77 4.76 15.72; Si56 3.72 5.56 14.94; Si58 7.80 5.58 14.91; O84 5.81 5.07 17.36; O86 5.79 2.98 16.19; H87 6.00 2.50 15.34; H88 6.39 2.74 16.91", "the path's end": "Si28 5.77 4.08 11.00; Si37 3.84 1.35 12.96; Si39 7.69 1.35 12.96; Si46 5.76 2.68 12.87; Si49 5.76 4.91 16.07; Si56 3.75 5.60 15.02; Si58 7.78 5.60 15.01; O84 5.82 5.63 17.57; O86 5.67 3.31 16.42; H87 5.76 3.62 14.02; H88 6.08 3.05 17.26"}, "run_times": ["relaxations with the learned potential PET-MAD and D3(BJ) (85 atoms): 46 s on 8 vCPUs (AMD EPYC).", "search for the step's paths with the learned potential PET-MAD and D3(BJ) (88 atoms): 2,658 s on 16 vCPUs (AMD EPYC).", "starts for a second search with the learned potential PET-MAD and D3(BJ) (88 atoms): 355 s on 8 vCPUs (AMD EPYC).", "searches for saddles and their ends with a learned potential, and not DFT (88 atoms): 89 s on one shared H100.", "search for the lowest product with the learned potential PET-MAD and D3(BJ) (88 atoms): 223 s on 16 vCPUs (AMD EPYC).", "first guesses at the step's saddles with the learned potential PET-MAD and D3(BJ) (88 atoms): 256 s on 16 vCPUs (AMD EPYC).", "relaxations with a learned potential, and not DFT (88 atoms): 17 s on one shared H100.", "checks of the proposed structures with the learned potential PET-MAD and D3(BJ) (88 atoms): 19 s on 8 vCPUs (Intel Xeon).", "single points of a molecule or a capped cluster in HSE06-D3(BJ), ωB97M-V, r²SCAN+rVV10, in a triple-zeta basis, in PySCF, 5 runs (3 to 27 atoms): 12 to 332 s each on 8 vCPUs (AMD EPYC, Intel Xeon).", "CCSD(T) of a molecule or a capped cluster in a triple-zeta basis, with MP2 in a quadruple-zeta one, in PySCF, 4 runs (24 to 27 atoms): 734 to 1,745 s each on 16 vCPUs (AMD EPYC, Intel Xeon).", "CCSD(T) of a molecule or a capped cluster in a triple-zeta basis, with MP2 in a quadruple-zeta one, in PySCF (3 atoms): 6 s on 8 vCPUs (AMD EPYC)."]}